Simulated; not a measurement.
{"property": "core-level binding energies and their shifts (XPS)", "surface": "hydroxylated monoclinic HfO₂(-111), with 2.3 terminal OH and 2.3 bridging OH per nm²", "species": "C2H2 (acetylene), adsorbed whole. 1 of its C is bonded to 1 Hf of the surface; 1 of its C is bonded to 1 O of the surface. Within the slab 1 Hf–O bond opened.", "structure_from": "r²SCAN+rVV10 in our DFT code relaxed it, after a search with a learned potential. It's the lowest structure found in which the adsorbate stays whole, and its reactions, which may lead lower, weren't searched for. In that functional it lies at -0.72 eV from the clean slab and the free adsorbate.", "series": ["Core levels after adsorption of the C2 hydrocarbons on hydroxylated monoclinic HfO₂(-111), with 2.3 terminal OH and 2.3 bridging OH per nm², changing the order of the C–C bond", "Core levels after adsorption of C2H2 on hydroxylated crystalline oxides, changing the oxide", "Core levels after adsorption of C2H2 on the metals, nitrides and oxides that meet in selective deposition, changing the surface", "Core levels after adsorption of C2H2 on monoclinic HfO₂(-111), changing how the surface is ended"], "slab": "The slab was cut from the bulk crystal, with 3 trilayers, of which the lowest is held. Water was split on it, at places that were sought with the learned potential PET-MAD and ranked in r²SCAN+rVV10. Its back has the same ending, which is held too. Here its cell has 14 H, 78 O, 36 Hf and 2 C in all, on 1.31 nm², which makes 0.76 of the added species per nm². A terminal OH can lean over to bridge two Hf at almost no change of energy, so an adsorbate can move it. On the like face of ZrO₂ every OH is bridging.", "definition": "A binding energy is the energy that takes one electron out of that atom's core shell, with the other electrons relaxed and the nuclei held, as in the main line of an X-ray photoelectron spectrum (XPS). It counts from the clean face's vacuum level, with the substrate's own lines held where they are on the clean face, as spectra are aligned in practice. A measured spectrum counts from the sample's Fermi level, and so lies several eV lower, so it's the distances between the lines here, the substrate's included, that compare with one. A shift is this line less the other, so that a positive one is a higher binding energy. Its initial-state part is the change in the depth of the shell's Kohn–Sham level without a hole, and its final-state part is the rest, which is negative where the hole is better screened. Satellites, multiplets and vibrations are left out.", "method": "Plane-wave PAW DFT in VASP 6.6.1, in r²SCAN, HSE06 and PBEsol, all on that one structure, with a cutoff of 450 eV, real-space projectors, Gaussian smearing of 0.05 eV, the Γ point, and the Coulomb kernel cut off across the vacuum. The PAW files are H, O, Hf_sv_GW and C. Each energy is the difference of two self-consistent total energies, with and without the hole (ΔSCF). The hole is spherical and has no spin, and the rest of the core is frozen. The runs have no spin. The electron leaves the slab. Our own classical correction turns the thin slab, with a hole in every cell, into a thick solid with one hole. It treats the hole as a charge in a layered dielectric (after Komsa and Pasquarello, Phys. Rev. Lett. 110, 095505, 2013), whose permittivity is the slab's own answer to a field in r²SCAN. With a hole the bands' fillings are held, with few or no empty bands, so VASP's warnings of too few bands and of their order are expected. The energy is minimised until a step gains under 3 meV, or for at most 16 steps (twice, if those still gain over 30), in PBEsol from the ground state's orbitals, and then in each other functional from the last one's. That aims at the state which grows out of the ground state, though where the hole pulls an empty level down, electrons can drift into it. Charges are Bader's, from critic2, and count the hole's own. They're only a rough guide to a shift, since a hole makes its atom's basin swell, and the border between two atoms of one element moves easily. So a species' gain of Bader electrons overstates what the hole draws from the slab, most of all where its atom is bonded to the surface. A bond here is a distance within about 0.4 Å of the sum of two covalent radii.", "scale": "The calculation gives only differences, so each functional is made to match one measured line of each element, which no shift depends on: C 1s at 290.84 eV in CH4 gas (as given by Wang and Chong, 2025); Hf 4f7/2 at 14.2 eV from the Fermi level in hafnium (as given by the X-Ray Data Booklet), with HSE06 made to match r²SCAN on HfCl4 gas instead; O 1s at 539.9 eV in H2O gas (as given by Ozaki et al., 2016). ", "known_errors": "Our lab check was on OH, water and small molecules on oxides, half of them on TiO₂. r²SCAN missed 14 measured shifts between two lines of one element in one sample by 0.30 eV on average, or 11% of their mean size (HSE06 by 0.31 eV and PBEsol by 0.29 eV), and by 1.1 at most, and had the right sign in 14 of the 14 of 0.2 eV or more. It missed 4 distances between lines of unlike elements by 0.34 eV on average, or 0.16% (HSE06 by 0.26 eV and PBEsol by 0.53 eV), and by 0.5 at most. That met our own marks. It had no case like this one, with such a species on this sort of substrate, so these values' errors may be larger. A transition metal's own line in a compound is less sure: r²SCAN missed 6 measured shifts of Ti, Cr, Fe and Co between gases by 0.45 eV on average, or 18% (HSE06 by 0.30 eV). The scale of Hf is set in a metallic crystal, and carries over to other materials less well. On such scales r²SCAN's binding energies of gases were off from measurements by -0.1 to +0.1 eV for Sn, -1.2 to -0.3 eV for Ti, -1.1 to -0.3 eV for Cr, +0.3 to +0.4 eV for Fe and +0.2 to +0.9 eV for Co (at most 0.3%), and no other element was tested. A distance between such a line and another element's has that error too, and shifts between like compounds should be surer. On the molecules by which we chose the PAW files, r²SCAN's shifts differed on average from those of all-electron PySCF, whose whole core relaxes, by 0.05 eV for C (1%; 10 molecules; 0.03 eV in the final-state part alone), 0.04 eV for Hf (2%; 3 molecules; 0.25 eV in the final-state part alone) and 0.03 eV for O (2%; 8 molecules; 0.05 eV in the final-state part alone). In tests on a few insulators and semiconductors, a line moved by 0.03 eV on average and 0.16 at most with the holes twice as far apart, at the same coverage (21 holes, in PBEsol); by 0.03 eV on average and 0.10 at most with a thicker slab (9 holes, in PBEsol); by 0.01 eV on average and 0.08 at most with a finer k-mesh (15 holes, in PBEsol); by 0.03 eV on average and 0.13 at most with a cutoff of 600 eV and exact projectors (9 holes, in r²SCAN). Between our thin slabs of one compound, the distance of the substrate's own lines from each other varies by up to about 0.4 eV (0.7 in SrTiO₃). No shift of a surface species from a free molecule was checked against measurements, and such a one also has the error of the face's vacuum level. The lines are for this coverage, and include the field of the species in the other cells. In three PBEsol tests outside metals, a quarter of the coverage moved a line by 0.14 to 0.37 eV, or 14 to 27% of the species' change to the vacuum level. A line also depends on its structure: bonds 0.02 Å shorter moved one molecule's Hf 4f by 0.22 eV.", "substrate": {"about": "Its own lines are of a hole on one atom near the clean slab's middle, which is only 5 Å under its outermost atoms, moved by their initial-state shifts to the mean of that element's atoms there.", "binding_energy_eV": {"Hf 4f7/2": {"r²SCAN": 21.33, "HSE06": 21.31, "PBEsol": 20.97}, "O 1s": {"r²SCAN": 535.2, "HSE06": 535.2, "PBEsol": 535.35}}, "standard_deviation_of_those_atoms'_levels_in_r²SCAN_eV": {"Hf": 0.05, "O": 0.21}, "electronic_permittivity_in_the_slab's_middle_in_r²SCAN": 4.5, "change_of_the_vacuum_level_from_the_clean_face's_in_r²SCAN_eV": 0.02}, "lines": [{"line": "C 1s", "atom": "C1", "which_is": "C in C2H2, bonded to H and C, and to O of the surface", "atoms_like_it_with_itself": 1, "bond_lengths_ang": {"H": [1.09], "C": [1.33], "surface O": [1.41]}, "height_over_the_clean_face's_outermost_heavy_atom_ang": 0.4, "binding_energy_eV": {"r²SCAN": 290.49, "HSE06": 290.56, "PBEsol": 290.51}, "shifts": [{"from": "free C2H2's C bonded to H and C", "eV": {"r²SCAN": -0.87, "HSE06": -0.84, "PBEsol": -0.96}, "initial-state_part_in_r²SCAN_eV": 1.39, "final-state_part_in_r²SCAN_eV": -2.26}], "in_r²SCAN": {"bader_charge_without_and_with_the_hole_e": [0.05, -0.68], "species'_gain_of_bader_electrons_with_the_hole": 0.71, "correction_for_the_hole's_images_already_included_eV": 2.51}}, {"line": "C 1s", "atom": "C2", "which_is": "C in C2H2, bonded to H and C, and to Hf of the surface", "atoms_like_it_with_itself": 1, "bond_lengths_ang": {"H": [1.09], "C": [1.33], "surface Hf": [2.27]}, "height_over_the_clean_face's_outermost_heavy_atom_ang": 0.4, "binding_energy_eV": {"r²SCAN": 287.66, "HSE06": 287.75, "PBEsol": 287.83}, "shifts": [{"from": "free C2H2's C bonded to H and C", "eV": {"r²SCAN": -3.7, "HSE06": -3.65, "PBEsol": -3.64}, "initial-state_part_in_r²SCAN_eV": -1.23, "final-state_part_in_r²SCAN_eV": -2.47}], "in_r²SCAN": {"bader_charge_without_and_with_the_hole_e": [-0.17, -1.31], "species'_gain_of_bader_electrons_with_the_hole": 0.39, "correction_for_the_hole's_images_already_included_eV": 2.51}}, {"line": "Hf 4f7/2", "atom": "Hf3", "which_is": "surface Hf bonded to 5 O, and to C of the species", "atoms_like_it_with_itself": 1, "bond_lengths_ang": {"O": [2.07, 2.07, 2.12, 2.12, 2.13], "species C": [2.27]}, "height_over_the_clean_face's_outermost_heavy_atom_ang": -1.6, "binding_energy_eV": {"r²SCAN": 21.1, "HSE06": 21.08, "PBEsol": 20.77}, "shifts": [{"from": "the substrate's own line", "eV": {"r²SCAN": -0.23, "HSE06": -0.23, "PBEsol": -0.2}, "initial-state_part_in_r²SCAN_eV": -0.38, "final-state_part_in_r²SCAN_eV": 0.15}], "in_r²SCAN": {"bader_charge_without_and_with_the_hole_e": [2.62, 2.73], "correction_for_the_hole's_images_already_included_eV": 2.3}}, {"line": "O 1s", "atom": "O4", "which_is": "surface O bonded to 2 Hf, and to C of the species", "atoms_like_it_with_itself": 1, "bond_lengths_ang": {"Hf": [2.15, 2.19], "species C": [1.41]}, "height_over_the_clean_face's_outermost_heavy_atom_ang": -0.8, "binding_energy_eV": {"r²SCAN": 536.7, "HSE06": 536.71, "PBEsol": 536.81}, "shifts": [{"from": "the substrate's own line", "eV": {"r²SCAN": 1.5, "HSE06": 1.52, "PBEsol": 1.46}, "initial-state_part_in_r²SCAN_eV": 1.03, "final-state_part_in_r²SCAN_eV": 0.47}], "in_r²SCAN": {"bader_charge_without_and_with_the_hole_e": [-1.28, -0.77], "correction_for_the_hole's_images_already_included_eV": 2.36}}], "agreement_of_the_functionals": {"shifts_whose_sign_they_agree_on": 4, "shifts_whose_sign_they_disagree_on": 0, "their_mean_span": "0.06 eV, or 4% of the shifts' mean size"}, "clean_face's_top_atoms'_binding_energies_in_r²SCAN_eV": ["O bonded to H and Hf, 0.0 Å deep: 535.96", "Hf bonded to 7 O, 1.9 Å deep: 21.28", "Hf bonded to 7 O, 2.2 Å deep: 21.59", "O bonded to H and 2 Hf, 0.6 Å deep: 536.22", "O bonded to 3 Hf, 1.3 Å deep: 534.75", "O bonded to 3 Hf, 1.2 Å deep: 535.15", "Hf bonded to 6 O, 1.9 Å deep: 21.52", "O bonded to 4 Hf, 2.8 Å deep: 535.51", "O bonded to 3 Hf, 2.0 Å deep: 534.75", "O bonded to 3 Hf, 1.7 Å deep: 535.11", "O bonded to 3 Hf, 3.2 Å deep: 535.19"], "structure": {"about": "In Å, with z along the outward normal. The atoms with lines are numbered, and the rest of the species and the slab's nearest atoms follow.", "cell_ang": [[11.87, 0.0, 0.0], [-4.945, 11.033, 0.0], [0.0, 0.0, 23.0]], "atoms": ["C1 0.00 0.00 0.00", "C2 0.40 -1.27 0.04", "Hf3 1.35 -1.82 -1.95", "O4 0.01 0.70 -1.23", "H -0.38 0.63 0.80", "H 0.34 -1.73 1.02", "O 2.33 -2.75 -3.52", "O 2.40 -0.06 -2.25", "O 0.37 -3.69 -1.81", "O 3.12 -2.52 -1.03", "O -0.44 -1.48 -3.05", "Hf 1.48 1.84 -2.31", "Hf -1.64 0.26 -2.59", "O -0.61 2.19 -3.08", "H -2.18 2.01 -0.61", "H 3.57 -1.77 -0.57", "H -1.23 -3.76 0.20", "O -2.71 1.26 -0.99", "H -0.59 3.45 0.15", "O -1.37 3.50 -0.40", "Hf 4.07 -3.51 -2.63", "O 1.01 3.81 -1.69", "Hf -1.69 -3.19 -2.28", "O -1.99 -3.80 -0.38", "O 1.53 1.57 -4.27", "O 1.21 -1.06 -5.45"]}, "run_times": ["the ground state of a slab in VASP, in PBEsol and then r²SCAN and then HSE06, with its answer to a field (130 atoms): 2,637 s on 16 vCPUs (Intel Xeon).", "a core hole of a slab in VASP, in PBEsol and then r²SCAN and then HSE06, 4 runs (130 atoms): 1,620 to 2,242 s each on 16 vCPUs (AMD EPYC, Intel Xeon)."]}